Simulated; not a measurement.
{"formula": "V4AuAl3", "space_group": "Immm", "property": "magnetic ground state among collinear orders", "method": {"name": "r²SCAN", "program": "dft", "known_error": "On metals of V to Ni other than oxides and halides in our tests, it told rightly whether a magnet has a net moment or is an antiferromagnet in 82 of 96, made strong magnets' net moments 14% too large on average, and gave moments to 13 of 22 that have no magnetic order. Its competing phases and elements may have used any of our builds. Put on one zero, their energies agreed within 0.13 meV per atom in nine of ten, but about one magnetic run in fifty ended in another state."}, "notes": ["The moments are spins alone, and a site's is that within a sphere whose radius is about 0.4 of its atom's shortest bond.", "A label such as V1 counts that element's sites, in the structure's order.", "The values with spin–orbit coupling rest on a further run, with no atom moved and the spins started along c. All the others leave it out.", "Plain r²SCAN's moments in the antiferromagnetic metals that we tested were about right where the measured ones are large, but 1 to 2 μB too high where those are about 2 μB or less. Plain r²SCAN also gives moments, small or large, to many metals that have no magnetic order."], "caution": "Some of these results are doubtful; see the notes after them.", "structure": {"cell": {"a": 4.267, "b": 4.468, "c": 12.181}, "sites": [["V", "4i", 0, 0, 0.254], ["V", "4j", 0.5, 0, 0.3652], ["Au", "2a", 0, 0, 0], ["Al", "2c", 0.5, 0.5, 0], ["Al", "4j", 0.5, 0, 0.1337]], "relaxed_in": "r²SCAN", "starting_structure": "a calculated one from the Alexandria database"}, "values": {"magnetic_order": "antiferromagnetic", "kind_of_order_is_decided_in_this_method": true, "net_moment_μB_per_formula_unit": 0.0, "site_moments_μB": {"V1": [1.06, -1.06], "V2": [0.89, -0.89]}, "with_spin_orbit": {"sizes_of_spin_moments_μB": {"V": {"from": 0.88, "to": 1.06}}}, "without_it_on_the_same_k_points": {"sizes_of_spin_moments_μB": {"V": {"from": 0.89, "to": 1.06}}}, "list_of_orders": [{"order": "the ground state's order (spins opposed in all of the V1–V2 pairs at 2.51 Å, half at 2.67 Å and all of the V2–V2 pairs at 3.32 Å)", "energy_meV_per_magnetic_atom": -11.7}, {"order": "spins opposed in all of the V1–V2 pairs at 2.51 Å, half at 2.67 Å and none of the V2–V2 pairs at 3.32 Å", "energy_meV_per_magnetic_atom": -8.3}, {"order": "spins opposed in all of the V1–V2 pairs at 2.51 Å, all at 2.67 Å and all of the V2–V2 pairs at 3.32 Å", "energy_meV_per_magnetic_atom": -2.0}, {"order": "spins opposed in all of the V1–V2 pairs at 2.51 Å, all at 2.67 Å and none of the V2–V2 pairs at 3.32 Å (0.7 μB on V)", "energy_meV_per_magnetic_atom": 0}]}, "ground_state": {"method": "r²SCAN", "program": "dft", "energy_above_hull_meV_per_atom": 119}, "notes_on_the_results": {"notes": ["By their coarse meshes of k-points, the list's energies can be several meV off.", "Spins are opposed in all of the V1–V2 pairs at 2.53 Å and in half at 2.66 Å.", "This is the lowest state found from 23 collinear starts. The list's distances and energies, per V, are from rougher runs with fewer k-points, on the structure relaxed from parallel spins. With the two compared states relaxed and with the full k-points, this state lies 15.8 meV per V below the state that parallel spins led to. Some spins of a parallel start turned over by themselves, so there is no relaxed parallel state to compare with. The list leaves out further states, from −1.1 up.", "In its magnetic order, a distortion shifts atoms by up to 0.02 Å, which is averaged out in the structure that is given."]}}